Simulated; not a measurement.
{"formula": "Zn2SnO4", "space_group": "P4_122", "property": "a dopant's or impurity's charge states, levels and formation energy", "of": {"defect": "interstitial K"}, "series": ["Guests between the atoms in Zn2SnO4 (P4_122)", "K between the atoms in different crystals"], "results": {"r²SCAN": {"method": {"name": "r²SCAN supercell at one k-point, searched from several starting structures in PBEsol, corrected for its size, and set against HSE06's band edges, with the energies of the states that are stable or nearly so from a larger supercell of 280 atoms", "program": "VASP 6.6.1 for the supercells and the alignment of the band edges, and our DFT code for the host's permittivities, gap in HSE06 and competing phases, with our own scripts for the search, the relaxations and the size correction", "known_error": "As it's run here, against 10 measured levels of interstitials (all in Si or Ge), this method was 0.08 eV off on average, or 7% of the gap (18% at worst), where guessing mid-gap is 27% off. Any that it didn't find in the gap (2) count as at its edge. That passed our mark. The tests of the method as it's run here weren't blind: the calculation, and our rules for which values count, were refined after results on those cases had been seen, though nothing was fitted to them. Formation energies were checked only for 8 interstitial 3d metals in Si, and were 0.43 eV (16%) from measured ones on average, and mostly too low.", "formation_energies": "They are VASP's, all lowered by 0.10 eV, which is our DFT code's difference from it on single points at a charge of +1, each with its own elements. That is because VASP's PAW files here are lighter."}, "values": {"host_band_gap_in_HSE06_eV": 3.27, "stable_charges": [1, 0], "transition_levels": [{"charges": "+1/0", "rests_on": "a hydrogen-like model with r²SCAN's band mass", "above_valence_band_eV": 3.24, "below_conduction_band_eV": 0.03, "kind": "shallow donor"}], "formation_energy_with_fermi_level_at_valence_band_top_eV": {"+1": 0.8, "0": 4.04}, "formation_energy_with_fermi_level_in_mid_gap_eV": 2.43, "growth_for_these_energies": {"favours_the_defect": "most", "chemical_potentials_from_elements_at_0_K_eV": {"K": -1.5}, "in_equilibrium_with": ["the phases into which the crystal would decompose, in its place", "elemental Sn", "solid SnO₂ from the Materials Project", "solid K₂Sn₃O₇ from the Materials Project"]}}, "bader_charges": {"method": "Bader's partition of r²SCAN's density in our DFT code, on VASP's structures and spins, in units of e. They are usually much smaller than formal charges.", "by_the_cell's_charge": {"+1": {"guest": 0.76, "nearest_neighbours": [{"element": "Zn", "count": 2, "mean_charge": 1.32, "in_the_perfect_crystal": 1.35}, {"element": "O", "count": 6, "mean_charge": -1.3, "in_the_perfect_crystal": -1.31}]}}}, "second_code": {"method": "Our DFT code repeated the stable states in r²SCAN as single points on VASP's structures and spins, with its own PAW files and its own energies of the elements. It then searched each for a lower electronic state, with the spin free and the atoms held. The structures, the band edges, any change in a larger supercell and any hydrogen-like estimate are taken from the first calculation, so those aren't checked.", "formation_energy_from_the_elements_in_mid_gap": {"VASP_eV": 1.02, "dft_eV": 0.93, "difference_as_percent": -9.6}, "search_by_charge": {"+1": "It found no state more than 0.05 eV lower."}}}, "HSE06": {"method": {"name": "HSE06 supercell at one k-point, with the atoms relaxed from where r²SCAN left them after a search in PBEsol, and corrected for its size, with r²SCAN's changes of energy in a larger supercell of 280 atoms", "program": "Our DFT code, after the semilocal runs in VASP 6.6.1, with our own scripts for the search, the relaxations and the size correction", "known_error": "As it's run here, against 9 measured levels of interstitials (all in Si or Ge), this method was 0.13 eV off on average, or 12% of the gap (28% at worst), where guessing mid-gap is 26% off. Any that it didn't find in the gap (2) count as at its edge. That missed our pass mark, since it lacked over a fifth of the levels. It gave no value for 1 more. The tests of the method as it's run here weren't blind: the calculation, and our rules for which values count, were refined after results on those cases had been seen, though nothing was fitted to them."}, "values": {"host_band_gap_eV": 3.31, "stable_charges": [1, 0], "transition_levels": [{"charges": "+1/0", "rests_on": "a hydrogen-like model with r²SCAN's band mass", "above_valence_band_eV": 3.28, "below_conduction_band_eV": 0.03, "kind": "shallow donor"}]}}, "DD-RSH-CAM": {"method": {"name": "DD-RSH-CAM supercell at one k-point, with the atoms relaxed from where r²SCAN left them after a search in PBEsol, and corrected for its size, with r²SCAN's changes of energy in a larger supercell of 280 atoms", "program": "Our DFT code, after the semilocal runs in VASP 6.6.1, with our own scripts for the search, the relaxations and the size correction", "known_error": "As it's run here, against 9 measured levels of interstitials (all in Si or Ge), this method was 0.23 eV off on average, or 20% of the gap (54% at worst), and mostly too high, where guessing mid-gap is 26% off. Any that it didn't find in the gap (2) count as at its edge. That missed our pass mark, since it lacked over a fifth of the levels. It gave no value for 1 more. The tests of the method as it's run here weren't blind: the calculation, and our rules for which values count, were refined after results on those cases had been seen, though nothing was fitted to them."}, "values": {"host_band_gap_eV": 4.78, "stable_charges": [1, 0], "transition_levels": [{"charges": "+1/0", "rests_on": "a hydrogen-like model with r²SCAN's band mass", "above_valence_band_eV": 4.75, "below_conduction_band_eV": 0.03, "kind": "shallow donor"}]}}}, "agreement": "The functionals r²SCAN, HSE06 and DD-RSH-CAM agree that this defect can turn positive (a donor level), and that it is stable at a charge of +1 and 0. A level counts here however deep it is, and needn't dope the crystal. The one level that can be compared is (+1/0): r²SCAN, HSE06 and DD-RSH-CAM make it shallow by the same hydrogen-like model, and differ by under 1% of the gap. These results aren't independent: the hybrids start from r²SCAN's structures and spins, or from each other's, and try no other charge, and r²SCAN takes HSE06's band edges.", "formation_energy_from_the_elements_in_mid_gap": {"about": "The guest comes from its element at 0 K, and any atom that it replaces returns to its own, so no compound limits their chemical potentials. The Fermi level is in the middle of HSE06's gap, and each method has its own lowest charge there. The elements have r²SCAN's structures and magnetic orders in each method, but for weak moments and moves worth under 0.05 eV, and any change that r²SCAN found in a larger supercell is added in each. Unless it's noted otherwise, the r²SCAN and rev-vdW-DF2 values are VASP's, shifted by our DFT code's difference from it on single points in r²SCAN. The HSE06 value comes from the same code and supercells as its levels, with no dispersion forces. The rev-vdW-DF2 value comes from single points in VASP on r²SCAN's structures and spins, at each charge within 0.5 eV of the lowest in r²SCAN. HSE06's and rev-vdW-DF2's formation energies haven't been checked against measurements.", "r²SCAN": {"program": "VASP, shifted towards our DFT code", "charge": 1, "energy_eV": 0.93}, "HSE06": {"program": "our DFT code", "charge": 1, "energy_eV": 1.32, "by_charge_with_fermi_level_at_valence_band_top_eV": {"+1": -0.33}}, "rev-vdW-DF2": {"program": "VASP, shifted towards our DFT code", "charge": 1, "energy_eV": 1.05}, "agreement": {"on_the_sign": "they agree", "spread_eV": 0.39, "spread_as_percent_of_the_mean_size": 35}}, "explaining_quantities": {"about": "These are for the first supercell, and the charges that came out stable, except those whose energy is only an estimate. Each functional relaxes from the last one's structure, and stops once it's predicted to gain under 8 meV more (16 in r²SCAN, after its first step), so distances may be a few hundredths of an Å off its own minimum, or still the last one's. One k-point can split bonds that should be equal, by as much as 6% for a soft centre in a narrow gap, and so a splitting of that size doesn't show a real distortion. A guest's move off its site may be false too. Orbitals are Kohn–Sham ones at the supercell's one k-point, which misses the band edges, and count from that functional's own valence-band top with no correction for the cell's charge, so they aren't transition levels. The nearest atoms needn't all be bonded.", "host_band_edges_on_r²SCAN's_structure_with_the_mean_potentials_aligned": {"r²SCAN": {"valence_band_top_eV": 0.0, "conduction_band_bottom_eV": 2.01}, "HSE06": {"valence_band_top_eV": -0.96, "conduction_band_bottom_eV": 2.31}}, "host_static_permittivity_in_r²SCAN_principal_values": [10.9, 10.9, 10.9], "r²SCAN": {"moments_and_shares": "within VASP's atomic spheres", "by_charge": {"+1": {"nearest_atoms_Å": {"O": [2.22, 2.29, 2.35, 2.44, 2.49, 2.62], "Zn": [2.55, 2.58]}, "largest_move_of_a_host_atom_Å": 1.46, "the_cell's_moment_μB": 0, "highest_filled_orbital": {"eV": 0.03, "percent_on_the_guest": 0}, "lowest_empty_orbital": {"eV": 2.74, "percent_on_the_guest": 1}}}}, "HSE06": {"moments_and_shares": "Hirshfeld's and Voronoi's, in our DFT code", "by_charge": {"+1": {"nearest_atoms_Å": {"O": [2.23, 2.3, 2.35, 2.43, 2.5, 2.64], "Zn": [2.55, 2.57]}, "largest_move_of_a_host_atom_Å": 1.44, "the_cell's_moment_μB": 0, "highest_filled_orbital": {"eV": 0.03, "percent_on_the_guest": 0}, "lowest_empty_orbital": {"eV": 4.04, "percent_on_the_guest": 0}}}}, "DD-RSH-CAM": {"moments_and_shares": "Hirshfeld's and Voronoi's, in our DFT code", "by_charge": {"+1": {"nearest_atoms_Å": {"O": [2.23, 2.31, 2.35, 2.43, 2.51, 2.65], "Zn": [2.54, 2.57]}, "largest_move_of_a_host_atom_Å": 1.43, "the_cell's_moment_μB": 0, "highest_filled_orbital": {"eV": 0.03, "percent_on_the_guest": 0}, "lowest_empty_orbital": {"eV": 5.53, "percent_on_the_guest": 0}}}}}, "structure": {"host": {"relaxed_in": "r²SCAN", "relaxed_by": "our DFT code", "cell": {"a": 6.133, "c": 8.615}, "sites": [["Zn", "4a", 0, 0.225, 0], ["Zn", "4c", 0.2538, 0.2538, 0.375], ["Sn", "4b", 0.5, 0.2339, 0], ["O", "8d", 0.0103, 0.2554, 0.7561], ["O", "8d", 0.2574, 0.4776, 0.9901]], "starting_structure": "a calculated one from the Alexandria database"}, "defect_in_r²SCAN": {"supercell_vectors_Å": [[6.133, 6.133, -8.615], [6.133, -6.133, -8.615], [-6.133, 6.133, -8.615]], "the_16_nearest_atoms_from_the_guest_by_charge_Å": {"+1": [["O", 1.81, 1.22, -0.41], ["O", -1.94, 1.22, 0.1], ["O", -0.2, -0.53, 2.28], ["O", -0.09, -0.34, -2.42], ["O", 1.42, -2.05, -0.06], ["Zn", -0.19, -2.13, -1.39], ["Zn", -1.2, 1.21, 1.93], ["O", -1.75, -1.95, -0.12], ["Sn", 1.49, 1.07, -2.42], ["Sn", 1.37, -1.88, 2.06], ["Zn", -1.7, 1.0, -2.4], ["Zn", 3.16, -0.33, -0.17], ["Zn", -3.16, -0.39, -0.14], ["Zn", -1.73, -1.88, 2.08], ["O", 2.82, -0.46, 1.91], ["O", -0.12, 2.47, -2.4]]}}}, "notes": {"on all the methods": ["Charges from +1 to −1 were calculated, in a supercell of 112 atoms whose images lie 12.2 Å apart. There, at one mean-value k-point, away from Γ, VASP relaxed 31 defect structures with PBEsol, and then, with r²SCAN, the best at each charge that the defect held. A relaxation stops, often at its first step in the second functional, once it is predicted to gain under 4 meV more in the first or 8 meV in the second (16 after its first step), and that gain is counted. One that runs out of steps may have up to 50 meV left. The size correction (after Kumagai and Oba) uses a static permittivity of 10.9. Of the structures in PBEsol, 12 began from random places, at a charge of +1. Where PBEsol left other forms near the best there, the lowest few were relaxed in r²SCAN too. That stage found no clearly lower state that is counted. Since the first supercell's size can decide between close structures, one more of them, at a charge of +1, was relaxed in r²SCAN in a larger one too. No clearly lower state came of that.", "Only its likeliest places and some random ones were calculated, so a lower one may have been missed.", "A guest that takes a host atom's site, and leaves that atom between the others, can count as this defect too, but the search often misses such forms. The values aren't compared with those of the two as separate defects, which may cost less.", "Only the nearest neighbours are listed, so longer bonds may be left out.", "Every value leaves out spin–orbit coupling, which in r²SCAN hardly changes the host's gap.", "The host was relaxed with its symmetry kept. On a coarser k-mesh that both codes took, VASP's gap with the supercell's PAW files differs from our DFT code's in HSE06 by −0.052 eV (−1.6%), and in DD-RSH-CAM by −0.070 eV (−1.5%). The conduction-band bottom is set by our DFT code's gap, so depths below it from VASP's cells would change by as much against VASP's own.", "DD-RSH-CAM's share of exact exchange comes from the electronic permittivity in r²SCAN, and wasn't made self-consistent. Fitted to the screening in the random-phase approximation on r²SCAN's bands, its inverse range is 1.46 Å⁻¹.", "The search can still miss a lower structure. In 91 settled defects of a random sample, twelve further random starting structures at each charge that they held lowered the least energy at some Fermi level by over 0.1 eV in 11, in r²SCAN's first supercell. The median of those falls was 0.4 eV (17% of the gap), and the largest 1.9 eV. Counting unstable charges too, 27 of 424 states fell by over 0.1 eV. This record's values include no such further random structures.", "To scale any error here, 0.1 eV is 3.1% of this crystal's gap in HSE06. The tests and other runs of ours that the methods' notes cite mostly used earlier builds of the programs."], "on r²SCAN": ["Aligned by the mean electrostatic potential, HSE06's valence-band top lies 0.96 eV below r²SCAN's, and its conduction-band bottom 0.30 eV above r²SCAN's, whose gap is 2.01 eV with the supercell's settings. Unless it is said below, a deep level stays put while those edges move, so its depth changes by that edge's shift.", "With r²SCAN, VASP also relaxed the states that are stable or nearly so in a larger supercell, of 280 atoms whose images lie 16.2 Å apart, and corrected them likewise. That changed their energies by −0.06 eV at +1. The results include those changes, while the structures are the first cell's. Any other charge takes the change of the nearest one that was repeated. Counting from the valence-band top, the first cell alone gave (+1/0) shallow, about 0.028 eV from the conduction-band bottom by a hydrogen-like model.", "The level (+1/0) is shallow: no deeper state of its electron was found by a search that began in PBEsol, and a hydrogen-like model with a calculated band mass of 0.25 free-electron masses binds it by roughly 0.028 eV.", "At a charge of +1, it has 6 O at 2.22 to 2.62 Å and 2 Zn at 2.56 Å, and one Zn atom has moved 1.5 Å away from it.", "These energies put the crystal 7 meV per atom above its competing phases of other formulas, which is within the functional's error, so it is taken as level with them, which narrows the chemical potentials' range or fixes them. From its element at 0 K, whatever else that would form, it costs 1.50 eV less.", "O₂ is taken as no richer than at 1000 K and 1 bar, and all else is at 0 K.", "HSE06 often makes so wide a gap too narrow, by a few tenths of an eV or, in the widest, by over 2 eV, so levels may lie further from one edge or both than is given, and one just inside the true gap may be missed. The edges' error also passes into the formation energies of charged states, and of those with a shallow or localised carrier.", "The chemical potentials rest on energies at 0 K in r²SCAN, by our DFT code, of the elements, the host and any competing phases, each relaxed within its symmetry and searched for lower magnetic states in small cells. Those phases were picked from lists of known and predicted crystals by earlier calculations and learned potentials' estimates, so one may have been missed. Unmeasured cells that seem to be only the host with a little of the guest weren't counted.", "The potentials depend on a compound of which our lists have no measured structure. If it isn't really so stable, the defect would usually cost less."], "on HSE06": ["Our DFT code then relaxed the perfect cell and two of the defect's structures in HSE06, on the same lattice. The perfect cell's atoms moved by up to 0.02 Å, which gained 0.13 eV, and the defect's structures were given the same moves beforehand. The valence-band top and the gap of 3.31 eV are HSE06's by our DFT code for the crystal's own cell, whose atoms were relaxed likewise, but on a k-mesh and with its symmetry kept. That widened the gap by 0.04 eV.", "At each structure's end our DFT code searched for a lower electronic state, with the net spin free. The atoms were held in that search, so it can miss a state that is lower only once they have moved. For the states that count it found none more than 0.03 eV lower.", "With r²SCAN, VASP also relaxed the states that are stable or nearly so in a larger supercell, of 280 atoms whose images lie 16.2 Å apart, and corrected them likewise. That changed their energies by −0.06 eV at +1. HSE06 wasn't run in that cell, and its energies at those charges are given the same changes. Any other charge takes the change of the nearest one that was repeated.", "As the Fermi level rises through the gap, the defect's charge goes from +1 to 0. (+1/0) is shallow: no deeper state of its electron was found, and a hydrogen-like model with a calculated band mass of 0.25 free-electron masses binds it by roughly 0.028 eV. No negative state was found to be stable in the gap.", "Counting from the valence-band top, the study from r²SCAN's energies, in HSE06's gap of 3.27 eV on r²SCAN's structure, has (+1/0) shallow, about 0.028 eV from the conduction-band bottom by a hydrogen-like model.", "At a charge of +1, it has 6 O at 2.23 to 2.64 Å and 2 Zn at 2.56 Å, and one Zn atom has moved 1.4 Å away from it.", "In HSE06 some of the charge is in a band at a charge of 0, so that state is left out.", "The defect's own relaxation in HSE06 gained 0.03 eV at +1.", "These further numbers aren't settled. A state at a charge of 0 isn't counted, since some of the charge is in a band. If it is counted, then by HSE06's own states, at +1 and 0, (+1/0) lies 0.51 eV inside the conduction band. The energy of so spread an electron depends on the cell. At its one k-point, the perfect crystal's lowest empty level lies 0.71 eV above the conduction-band bottom, and the electron gains up to 0.10 eV by exchange with itself.", "A shallow level's depth isn't the hybrid's own, since the model takes the mass and permittivity that the study in r²SCAN used. HSE06 often makes so wide a gap too narrow, by a few tenths of an eV or, in the widest, by over 2 eV, so levels may lie further from one edge or both than is given, and one just inside the true gap may be missed."], "on DD-RSH-CAM": ["Our DFT code then relaxed the perfect cell and two of the defect's structures in DD-RSH-CAM, on the same lattice. The perfect cell's atoms moved by up to 0.04 Å, which gained 0.55 eV, and the defect's structures were given the same moves beforehand. The valence-band top and the gap of 4.78 eV are DD-RSH-CAM's by our DFT code for the crystal's own cell, whose atoms were relaxed likewise, but on a k-mesh and with its symmetry kept. That widened the gap by 0.08 eV. DD-RSH-CAM's share of exact exchange falls from 100% at short range to 24% at long range, which is the inverse of the crystal's electronic permittivity, and is half way between at 0.3 Å.", "At each structure's end our DFT code searched for a lower electronic state, with the net spin free. The atoms were held in that search, so it can miss a state that is lower only once they have moved. For the states that count it found none more than 0.03 eV lower.", "With r²SCAN, VASP also relaxed the states that are stable or nearly so in a larger supercell, of 280 atoms whose images lie 16.2 Å apart, and corrected them likewise. That changed their energies by −0.06 eV at +1. DD-RSH-CAM wasn't run in that cell, and its energies at those charges are given the same changes. Any other charge takes the change of the nearest one that was repeated.", "As the Fermi level rises through the gap, the defect's charge goes from +1 to 0. (+1/0) is shallow: no deeper state of its electron was found, and a hydrogen-like model with a calculated band mass of 0.25 free-electron masses binds it by roughly 0.028 eV. No negative state was found to be stable in the gap.", "Counting from the valence-band top, the study from r²SCAN's energies, in HSE06's gap of 3.3 eV, has (+1/0) shallow, about 0.028 eV from the conduction-band bottom by a hydrogen-like model.", "At a charge of +1, it has 6 O at 2.23 to 2.65 Å and 2 Zn at 2.55 Å, and one Zn atom has moved 1.4 Å away from it.", "In DD-RSH-CAM some of the charge is in a band at a charge of 0, so that state is left out.", "The defect's own relaxation in DD-RSH-CAM gained 0.05 eV at +1.", "These further numbers aren't settled. A state at a charge of 0 isn't counted, since some of the charge is in a band. If it is counted, then by DD-RSH-CAM's own states, at +1 and 0, (+1/0) lies 0.22 eV inside the conduction band. The energy of so spread an electron depends on the cell. At its one k-point, the perfect crystal's lowest empty level lies 0.74 eV above the conduction-band bottom, and the electron gains up to 0.40 eV by exchange with itself.", "A shallow level's depth isn't the hybrid's own, since the model takes the mass and permittivity that the study in r²SCAN used. In our tests on oxides of Zn, Cd or main-group metals, DD-RSH-CAM's gap was usually wider than the measured one, in nine of them by 0.7 eV on average. So this gap may be too wide, and levels may lie nearer one edge or both than is given."]}, "run_times": ["HSE06 single point, with a search for lower states, in our DFT code (112 atoms): 18 s on one H100.", "HSE06 relaxation, with a search for lower states, in our DFT code (112 atoms): 21 s on one H200.", "HSE06 band edges of the host in our DFT code (28 atoms): 30 s on 16 vCPUs (AMD EPYC).", "HSE06 relaxation of the host's own cell in our DFT code (28 atoms): 87 s on 8 vCPUs (AMD EPYC).", "HSE06 band edges of the host in our DFT code (28 atoms): 61 s on 8 vCPUs (AMD EPYC).", "HSE06 relaxation, with a search for lower states, in our DFT code, 2 runs (113 atoms): 628 to 2,968 s each on 16 vCPUs (Intel Xeon).", "DD-RSH-CAM single point, with a search for lower states, in our DFT code (112 atoms): 419 s on 16 vCPUs (AMD EPYC).", "DD-RSH-CAM relaxation, with a search for lower states, in our DFT code, 3 runs (112 to 113 atoms): 544 to 1,696 s each on 16 vCPUs (AMD EPYC, Intel Xeon).", "DD-RSH-CAM band edges of the host in our DFT code (28 atoms): 41 s on 16 vCPUs (AMD EPYC).", "DD-RSH-CAM relaxation of the host's own cell in our DFT code (28 atoms): 169 s on 8 vCPUs (Intel Xeon).", "DD-RSH-CAM band edges of the host in our DFT code (28 atoms): 123 s on 8 vCPUs (AMD EPYC).", "HSE06 single point of a reference in our DFT code (1 atoms): 16 s on 8 vCPUs (AMD EPYC).", "r²SCAN single point, with a search for lower states, in our DFT code, 2 runs (112 to 113 atoms): 63 to 232 s each on 16 vCPUs (Intel Xeon).", "r²SCAN single point of a reference in our DFT code (1 atoms): 4 s on 8 vCPUs (AMD EPYC)."]}